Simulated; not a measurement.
{"formula": "YCoSn", "space_group": "Pnma", "property": "altermagnetism and spin splitting", "method": {"name": "r²SCAN", "program": "The DFT code and BoltzTraP2 26.3.1", "known_error": "Its classing of a given order agreed with a second analysis for all 137 antiferromagnets in our tests, and r²SCAN overstated the largest splitting by 40% in the one metal that we set against photoemission (Yang et al., arXiv:2405.12575)."}, "notes": ["A mean splitting is over a k-mesh with points where symmetry allows no splitting, which in our tests made it typically 5% too low, and can hide most of a small one.", "The search can miss an order that alternates from cell to cell, which would be no altermagnet. In our tests on 166 altermagnets that such a search had put below all other sorts of order, a missed one cut that lead by over 25% in a quarter of them, and lay below the altermagnet in two.", "The remaining notes are on the crystal's structure and ground state.", "r²SCAN puts the magnetic metals Cr, Fe and Co too low in energy beside many of their compounds, so one that has been made can seem unstable, most of all where that element is among its competing phases.", "A non-collinear magnetic order, of which none was calculated, may be lower.", "r²SCAN can give a metal moments that are too large, or that the real one lacks, and can choose the wrong order."], "values": {"is_altermagnet": true, "largest_spin_moment_within_a_sphere_μB": 1.64, "wave_type": "d", "mean_splitting_in_the_top_1_eV_of_filled_states_eV": 0.048, "mean_splitting_in_the_bottom_1_eV_of_empty_states_eV": 0.063, "largest_splitting_in_those_filled_states_eV": 0.304, "largest_spin_polarisation_of_a_current_percent": 8, "is_clearly_below_other_sorts_of_order": null, "best_other_order_less_best_altermagnet_meV_per_magnetic_atom": 12}, "structure": {"cell": {"a": 7.364, "b": 4.586, "c": 7.487}, "sites": [["Y", "4c", 0.0226, 0.25, 0.2117], ["Co", "4c", 0.342, 0.25, 0.9328], ["Sn", "4c", 0.2082, 0.25, 0.602]], "relaxed_in": "r²SCAN", "starting_structure": "a calculated one from the Materials Project"}, "ground_state": {"method": "r²SCAN", "program": "dft", "energy_above_hull_meV_per_atom": 66, "magnetic_order": "antiferromagnetic"}, "notes_on_the_results": {"notes": ["In the calculated order, spins are parallel out to 3.42 Å, and opposed in 3/4 of the Co–Co pairs at 4.59 Å and in none at 5.62 Å. The real crystal's pattern can be another.", "It is an altermagnet, of d-wave type. No translation or inversion takes one spin's atoms to the other's, but a twofold screw rotation does. So the two spins' bands are split, with a sign that changes across two surfaces through Γ. Of the orders that were searched, the best that isn't an altermagnet lies 12 meV per Co higher. That compares the best order of each sort on the structure and k-points of the search's rougher runs, and so leaves out what each gains by relaxing.", "The splittings leave out spin–orbit coupling, and are between each band and the same band of the other spin at its k-point. The largest splitting found in the top 1 eV of the filled states is 0.30 eV, between −0.78 and −0.48 eV from the Fermi level, at a point near k = (0.21, 0.25, 0.25). Bands are paired in order of energy, which understates a splitting where they cross. By BoltzTraP2, at 300 K and with one relaxation time for both spins, a current is polarised by up to 8%, one way roughly along [1 0 1] and the other way roughly along [1 0 −1]. Here k is in the reciprocal axes of the conventional cell."]}, "run_times": {"this_property": ["BoltzTraP2, band interpolation and Boltzmann transport for one spin (12 atoms, 7 bands, 237 irreducible k-points): 3 s on 16 vCPUs (AMD EPYC)."]}}